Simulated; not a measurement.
{"formula": "LaBiCu2O2S2", "space_group": "P4mm", "property": "point defect", "of": {"defect": "O vacancy"}, "method": {"name": "DD-RSH-CAM supercell at one k-point, with the atoms held where r²SCAN left them after a search in PBEsol, and corrected for its size", "program": "VASP 6.6.1, with our DFT code for the band gap and the permittivities, and pydefect 0.10.1 for the correction", "known_error": "Seven anion vacancies' levels were 0.2 eV from measured ones on average."}, "notes": ["Charges from +2 to 0 were calculated, in a supercell of 64 atoms whose images lie 11.1 Å apart. There, at one mean-value k-point, away from Γ, VASP relaxed six defect structures with PBEsol, and then, with r²SCAN, the best at each charge that the defect held. A relaxation stops, often at its first step in the second functional, once it is predicted to gain under 4 meV more in the first or 8 meV in the second, and that gain is counted. One that runs out of steps may have up to 50 meV left. The size correction (after Kumagai and Oba) uses a static permittivity of 22 to 44 by axis.", "The remaining notes are on the crystal's structure and ground state.", "r²SCAN binds monovalent Cu in oxides too weakly against divalent Cu and the metal, by about 0.1 eV for each Cu atom in our test against measurement. So it makes Cu₂O unstable against CuO and Cu, though the real one is stable.", "The ground state's two gaps alone don't show whether spin–orbit coupling has inverted the bands.", "r²SCAN puts Cu's and Ag's filled d levels too high, so such a compound's gap is typically 0.6 to 1.1 eV too narrow, and can close.", "With spin–orbit coupling a gap in r²SCAN is usually too narrow, unless the bands are inverted, so it needn't be nearer the real one than the gap without."], "caution": "Some of these results are doubtful; see the notes after them.", "structure": {"cell": {"a": 3.924, "c": 8.579}, "sites": [["La", "1a", 0, 0, 0], ["Bi", "1b", 0.5, 0.5, 0.2965], ["Cu", "2c", 0.5, 0, 0.6567], ["O", "2c", 0.5, 0, 0.1614], ["S", "1a", 0, 0, 0.5071], ["S", "1b", 0.5, 0.5, 0.8286]], "relaxed_in": "r²SCAN", "starting_structure": "a calculated one from the Open Quantum Materials Database"}, "values": {"host_band_gap_eV": 1.76, "stable_charges": [2, 0], "further_charges_may_be_stable": true, "transition_levels": [{"charges": "+2/0", "above_valence_band_eV": 1.04, "below_conduction_band_eV": 0.72}]}, "ground_state": {"method": "r²SCAN", "program": "our DFT code", "energy_above_hull_meV_per_atom": 2, "magnetic_order": "none"}, "notes_on_the_results": {"notes": ["VASP then ran DD-RSH-CAM on three of the defect's structures and on the perfect cell, with the atoms held. Those are the states that were stable in r²SCAN or might become so, and the hybrid hasn't tested any other charge. The valence-band top is the perfect cell's highest level, moved by r²SCAN's step from its k-point to the true top, and the gap of 1.8 eV is DD-RSH-CAM's by our DFT code. These values leave out spin–orbit coupling, which narrows the ground state's gap by 0.22 eV. DD-RSH-CAM's share of exact exchange falls from 100% at short range to 12% at long range, which is the inverse of the crystal's electronic permittivity, and is half way between at 0.4 Å. In our tests DD-RSH-CAM gives Cu₂O its measured gap, but makes those of CuCl, CuBr and CuI 0.5 to 0.8 eV too wide.", "As the Fermi level rises through the gap, the defect's charge goes from +2 to 0. (+2/0) lies 1.04 eV above the valence-band top and 0.72 eV below the conduction-band bottom. It takes more than one electron at once (negative U), and there the charge +1 lies 0.14 eV higher. No negative state was found to be stable in the gap.", "Counting from the valence-band top, the study from r²SCAN's energies, in HSE06's gap of 1.4 eV, has (+2/0) unsettled at 0.85 eV.", "At a charge of +2, its 2 nearest Bi (at first 2.28 Å away) move about 0.35 Å outwards, its 2 nearest La (at first 2.40 Å away) move about 0.1 Å outwards, and its 4 nearest O (at first 2.77 Å away) move about 0.15 Å inwards. At a charge of 0, its 2 nearest Bi (at first 2.28 Å away) move about 0.2 Å inwards, its 2 nearest La (at first 2.40 Å away) move about 0.1 Å outwards, and its 4 nearest O (at first 2.77 Å away) move about 0.05 Å inwards.", "No run was made at a negative charge, since the search stops where PBEsol shows no level of the defect's own for more electrons, so such a state isn't ruled out. Not every starting structure settled in the search for a distortion that traps an electron at a charge of +2, so a lower state at a charge of +1 may have been missed."]}, "run_times": {"this_property": ["Our DFT code, r²SCAN DFPT permittivity and Born charges with their ground state (8 atoms, 294 k-points, further k-points of its own for the field's response): 25 s on 16 vCPUs (AMD EPYC).", "Our DFT code, RPA@r²SCAN dielectric matrix at one q-point with its ground state (8 atoms, 4 k-points, 1,186 empty bands, 150 eV screening cutoff): 28 s on 16 vCPUs (Intel Xeon).", "Our DFT code, DD-RSH-CAM single point (8 atoms, 128 k-points): 57 s on 16 vCPUs (Intel Xeon).", "Our DFT code, r²SCAN single point, 2 runs (8 atoms): 11 s (64 k-points) and 16 s (294 k-points) on 4 vCPUs (Intel Xeon).", "Our DFT code, HSE06 single point (8 atoms, 128 k-points): 41 s on 16 vCPUs (Intel Xeon).", "Our DFT code, r²SCAN single point with band energies (8 atoms, 128 k-points, bands at 4 k-points): 11 s on 4 vCPUs (Intel Xeon).", "Our DFT code, r²SCAN DFPT Γ-point phonons, permittivity and Born charges with their ground state (8 atoms, 294 k-points, further k-points of its own for the field's response): 53 s on 16 vCPUs (AMD EPYC).", "pydefect, finite-size charge corrections, 8 runs: 2 to 3 s each on 4 vCPUs, summing to 17 s.", "Its runs, timed or not, include those on the perfect crystal, and the semilocal search for the defect's structures."]}}